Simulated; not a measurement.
{"material": "Ba₀.₅Ca₀.₅Sn₀.₅Ti₀.₅O₃/KNbO₃ on SrTiO₃(001)", "family": "junctions of perovskite oxides", "design": {"substrate": "SrTiO3", "face": "001", "first": "Ba0.5Ca0.5Sn0.5Ti0.5O3", "second": "KNbO3"}, "junction": "Ba₀.₅Ca₀.₅Sn₀.₅Ti₀.₅O₃/KNbO₃ on SrTiO₃(001)", "structure": "perovskite", "substrate": "SrTiO₃", "face": "(001)", "method": {"program": "dft", "version": "0.2.0 for most permittivities and relaxations of superlattices", "settings": "PAW at 520 eV. Each layer is relaxed in r²SCAN as a strained bulk crystal. Its band edges are those of a dielectric-dependent hybrid, which is PBE0 with its share of exact exchange set once to the inverse of the layer's electronic permittivity in r²SCAN. r²SCAN adds the shifts from a finer k-mesh and from spin–orbit coupling. The potentials at the atoms of an r²SCAN superlattice line up the two layers, whose middles are held while the interfaces relax, and the barriers are the mean of its two interfaces'."}, "check_against_measurements": {"summary": "The barrier for holes was compared with five measured junctions (Schafranek et al., 2011; Treske et al., 2015; Baniecki et al., 2017; Kim et al., 2019; Hoffmann et al., 2026), which are too few for a verdict. Two of the five are photoemission values that their authors think 0.3 and 0.4 eV too small, and two more junctions were left out since laboratories disagree. Its mean error was 0.58 eV in a value, more than the measured values' mean size of 0.34 eV, and 0.43 eV in a change between two junctions, which beats predicting no change (0.73 eV) only through one of the five. Two barriers calculated as 1.1 eV were measured as 0.16 and 0.30 eV, and one calculated as −0.54 eV as 0.15 eV. HSE06, which hadn't been chosen beforehand, did better on the same five, with 0.37 eV in a value and 0.16 eV in a change. The barrier for electrons did worse than predicting no change, with a mean error of 1.2 eV on six junctions, whose values were derived from valence offsets and gaps, or from tunnelling fits that their authors call underestimates (Kim et al., 2017 and 2019; Cho et al., 2021). Alloys and the gaps are unchecked.", "properties": {"barrier for holes": {"bar": "missed, with too few cases, an error in a change of 0.43 eV, against a bar of 0.35 and 0.73 for predicting no change, and an error in a value of 0.58 eV, against a bar of 0.17", "least_change_taken_as_resolved": "0.75 eV"}}, "failed": {"barrier for electrons": "an error in a change of 0.83 eV, against a bar of 0.13 and 0.27 for predicting no change"}}, "warnings": "An alloy is one small ordered cell, the interfaces are undoped, and the atoms don't vibrate. Whether a layer could be grown, or would relax its strain, separate or take another structure, is untested. Each bulk layer keeps a centre of inversion, so a ferroelectric is calculated unpolarised. The superlattice's free planes can polarise. In five junctions with a titanate, barring their moves in the plane changed the r²SCAN line-up by up to 0.05 eV. Relaxed in the DFT code's r²SCAN, eleven alloys' lattice constants lay from 0.1% below to 0.8% above the interpolated ones, so an alloy's strains can be out by that much. Two B cations in equal amounts are in rock-salt order, whose gap may be far from a random alloy's. The layers share an AO plane at one interface and a BO₂ plane at the other, and the barriers are the mean of the two. Those planes leave no charge even where the cations' valences differ, so any electron gas is left out.", "definitions": "The barrier for electrons is the second layer's conduction edge less the first's, and that for holes is the first's valence edge less the second's. Of the four methods, the last is the result, and the only one that the check against measurements speaks of. The substrate only sets the lattice in the plane. Strain is positive under tension, against a lattice that in an alloy is interpolated linearly between calculated ones.", "barriers_from_the_first_layer_into_the_second_eV": {"r²SCAN": {"electrons": -1.55, "holes": -0.045}, "HSE06": {"electrons": -1.753, "holes": -0.107}, "dielectric-dependent hybrid": {"electrons": -1.812, "holes": -0.306}, "that hybrid with spin–orbit coupling": {"electrons": -1.851, "holes": -0.311}}, "calculated_alignment": "straddling (type I)", "layers": [{"material": "Ba₀.₅Ca₀.₅Sn₀.₅Ti₀.₅O₃", "is_an_ordered_model_of_an_alloy": true, "strains_along_the_cell_vectors_in_the_plane_percent": [-1.73, -1.73], "principal_strains_in_the_plane_percent": [-1.73, -1.73], "strain_along_the_growth_percent": 2.14, "mean_bonds_A": {"Sn–O": 2.05, "Ti–O": 1.959}, "mean_B_O_B_angles_degrees": {"in the plane": 162.1, "across the plane": 162.9}, "electronic_permittivity_r2scan": 4.69, "share_of_exact_exchange": 0.213, "orbitals_of_the_edges_r2scan": {"valence": {"O 2p": 0.986, "Ti 3d": 0.008}, "conduction": {"O 2s": 0.08, "O 2p": 0.074, "Sn 5s": 0.164, "Ti 4s": 0.006, "Ti 3d": 0.674}}, "gap_eV": {"r²SCAN": 3.597, "HSE06": 4.754, "dielectric-dependent hybrid": 5.146, "that hybrid with spin–orbit coupling": 5.146}, "structure_before_relaxing_A": {"symbols": ["O", "O", "O", "O", "O", "O", "O", "O", "O", "O", "O", "O", "Sn", "Ti", "Ti", "Sn", "Ba", "Ca", "Ba", "Ca"], "cell": [[5.524, 0.0, 0.0], [0.0, 5.524, 0.0], [0.0, 0.0, 8.033468]], "positions": [[1.2429, 1.5191, -0.200819], [4.0049, 1.2429, 0.200819], [1.5191, 4.2811, -0.200819], [4.2811, 4.0049, 0.200819], [0.276225, 0.0, 2.008367], [2.485775, 2.762, 2.008367], [1.2429, 1.5191, 4.217553], [4.0049, 1.2429, 3.815915], [1.5191, 4.2811, 4.217553], [4.2811, 4.0049, 3.815915], [-0.276225, 0.0, 6.025101], [3.038225, 2.762, 6.025101], [0.0, 0.0, 0.0], [2.762, 2.762, 0.0], [0.0, 0.0, 4.016734], [2.762, 2.762, 4.016734], [2.762, 0.0, 2.008367], [0.0, 2.762, 2.008367], [2.762, 0.0, 6.025101], [0.0, 2.762, 6.025101]]}, "structure_after_relaxing_A": {"symbols": ["O", "O", "O", "O", "O", "O", "O", "O", "O", "O", "O", "O", "Sn", "Ti", "Ti", "Sn", "Ba", "Ca", "Ba", "Ca"], "cell": [[5.524, 0.0, 0.0], [-0.0, 5.524, 0.0], [-0.006493, -0.006711, 8.120267]], "positions": [[1.192855, 1.613413, 7.826429], [3.962892, 1.278686, 0.012941], [1.554615, 4.238603, 8.107327], [4.324652, 3.903876, 0.293838], [0.128425, 0.274123, 2.072228], [2.482805, 2.631612, 1.988021], [1.138746, 1.559146, 4.354073], [4.0376, 1.197824, 4.070522], [1.479907, 4.319465, 4.049746], [4.378761, 3.958143, 3.766194], [5.389082, -0.280834, 6.048039], [3.034702, 2.885677, 6.132246], [-0.0, 0.0, 0.0], [2.762, 2.762, 0.0], [-0.003246, -0.003356, 4.060134], [2.758754, 2.758644, 4.060134], [2.810425, -0.052148, 2.030022], [0.065117, 2.692102, 2.030262], [2.707082, 0.045437, 6.090245], [-0.07161, 2.825187, 6.090005]]}}, {"material": "KNbO₃", "is_an_ordered_model_of_an_alloy": false, "strains_along_the_cell_vectors_in_the_plane_percent": [-2.26, -2.26], "principal_strains_in_the_plane_percent": [-2.26, -2.26], "strain_along_the_growth_percent": 0.91, "mean_bonds_A": {"Nb–O": 1.974}, "mean_B_O_B_angles_degrees": {"in the plane": 179.7, "across the plane": 179.9}, "electronic_permittivity_r2scan": 5.63, "share_of_exact_exchange": 0.178, "orbitals_of_the_edges_r2scan": {"valence": {"O 2p": 0.999}, "conduction": {"Nb 4d": 1.0}}, "gap_eV": {"r²SCAN": 2.002, "HSE06": 2.894, "dielectric-dependent hybrid": 3.028, "that hybrid with spin–orbit coupling": 2.983}, "structure_before_relaxing_A": {"symbols": ["O", "O", "O", "O", "O", "O", "O", "O", "O", "O", "O", "O", "Nb", "Nb", "Nb", "Nb", "K", "K", "K", "K"], "cell": [[5.524, 0.0, 0.0], [0.0, 5.524, 0.0], [0.0, 0.0, 8.102603]], "positions": [[1.2429, 1.5191, -0.202594], [4.0049, 1.2429, 0.202594], [1.5191, 4.2811, -0.202594], [4.2811, 4.0049, 0.202594], [0.276161, 0.0, 2.025651], [2.485839, 2.762, 2.025651], [1.2429, 1.5191, 4.253895], [4.0049, 1.2429, 3.848708], [1.5191, 4.2811, 4.253895], [4.2811, 4.0049, 3.848708], [-0.276161, 0.0, 6.076952], [3.038161, 2.762, 6.076952], [0.0, 0.0, 0.0], [2.762, 2.762, 0.0], [0.0, 0.0, 4.051302], [2.762, 2.762, 4.051302], [2.762, 0.0, 2.025651], [0.0, 2.762, 2.025651], [2.762, 0.0, 6.076952], [0.0, 2.762, 6.076952]]}, "structure_after_relaxing_A": {"symbols": ["O", "O", "O", "O", "O", "O", "O", "O", "O", "O", "O", "O", "Nb", "Nb", "Nb", "Nb", "K", "K", "K", "K"], "cell": [[5.524, 0.0, 0.0], [0.0, 5.524, 0.0], [0.0, 0.0, 8.064634]], "positions": [[1.378053, 1.383935, 8.0637], [4.140053, 1.378065, 0.000934], [1.383947, 4.145935, 8.0637], [4.145947, 4.140065, 0.000934], [0.001094, 0.00026, 2.016159], [2.760906, 2.76226, 2.016159], [1.378053, 1.383935, 4.033251], [4.140053, 1.378065, 4.031383], [1.383947, 4.145935, 4.033251], [4.145947, 4.140065, 4.031383], [5.522906, -0.00026, 6.048476], [2.763094, 2.76174, 6.048476], [0.0, -0.0, 0.0], [2.762, 2.762, 0.0], [0.0, -0.0, 4.032317], [2.762, 2.762, 4.032317], [2.762119, 2.6e-05, 2.016159], [-0.000119, 2.762026, 2.016159], [2.761881, -2.6e-05, 6.048476], [0.000119, 2.761974, 6.048476]]}}], "superlattice": {"thicknesses_A": {"Ba₀.₅Ca₀.₅Sn₀.₅Ti₀.₅O₃": 22.3, "KNbO₃": 26.2}, "atoms_held": [1, 3, 6, 8, 11, 14, 17, 20, 23, 26, 29, 31, 34, 36, 39, 42, 45, 48, 51, 53, 56, 59, 63, 66, 70, 73, 76, 79, 82, 85, 89, 92, 95, 98, 102, 105, 108, 111, 115, 118], "structure_before_relaxing_A": {"symbols": ["O", "O", "O", "O", "O", "O", "O", "O", "O", "O", "O", "O", "O", "O", "O", "O", "O", "O", "O", "O", "O", "O", "O", "O", "O", "O", "O", "O", "O", "O", "O", "O", "O", "Sn", "Sn", "Sn", "Ti", "Ti", "Ti", "Ti", "Ti", "Sn", "Sn", "Sn", "Ba", "Ba", "Ba", "Ca", "Ca", "Ca", "Ba", "Ba", "Ca", "Ca", "Ca", "O", "O", "O", "O", "O", "O", "O", "O", "O", "O", "O", "O", "O", "O", "O", "O", "O", "O", "O", "O", "O", "O", "O", "O", "O", "O", "O", "O", "O", "O", "O", "O", "O", "O", "O", "O", "O", "O", "O", "Nb", "Nb", "Nb", "Nb", "Nb", "Nb", "Nb", "Nb", "Nb", "Nb", "Nb", "Nb", "Nb", "K", "K", "K", "K", "K", "K", "K", "K", "K", "K", "K", "K", "K"], "cell": [[5.524, 0.0, 0.0], [-0.0, 5.524, 0.0], [-0.017856, -0.018455, 48.540795]], "positions": [[1.181492, 1.601669, 48.246957], [1.192855, 1.613413, 7.826429], [1.186362, 1.606702, 15.946696], [3.956399, 1.271975, 8.133208], [3.949906, 1.265264, 16.253475], [1.543252, 4.226859, 48.527855], [1.554615, 4.238603, 8.107327], [1.548122, 4.231892, 16.227594], [4.318159, 3.897165, 8.414105], [4.311666, 3.890454, 16.534372], [0.128425, 0.274123, 2.072228], [0.121932, 0.267412, 10.192495], [0.115439, 0.260701, 18.312762], [2.482805, 2.631612, 1.988021], [2.476312, 2.624901, 10.108288], [2.469819, 2.61819, 18.228555], [1.138746, 1.559146, 4.354073], [1.132253, 1.552435, 12.47434], [1.12576, 1.545724, 20.594607], [4.0376, 1.197824, 4.070522], [4.031107, 1.191113, 12.190789], [4.024614, 1.184402, 20.311056], [1.479907, 4.319465, 4.049746], [1.473414, 4.312754, 12.170013], [1.466921, 4.306043, 20.29028], [4.378761, 3.958143, 3.766194], [4.372268, 3.951432, 11.886461], [4.365775, 3.944721, 20.006728], [5.389082, 5.243166, 6.048039], [5.382589, 5.236455, 14.168306], [3.034702, 2.885677, 6.132246], [3.028209, 2.878966, 14.252513], [3.021716, 2.872255, 22.37278], [-0.0, 0.0, -0.0], [5.517507, 5.517289, 8.120267], [5.511014, 5.510578, 16.240534], [2.755507, 2.755289, 8.120267], [2.749014, 2.748578, 16.240534], [5.520754, 5.520644, 4.060134], [5.514261, 5.513933, 12.180401], [5.507768, 5.507222, 20.300668], [2.758754, 2.758644, 4.060134], [2.752261, 2.751933, 12.180401], [2.745768, 2.745222, 20.300668], [2.810425, 5.471852, 2.030022], [2.803932, 5.465141, 10.150289], [2.797439, 5.45843, 18.270556], [0.065117, 2.692102, 2.030262], [0.058624, 2.685391, 10.150529], [0.052131, 2.67868, 18.270796], [2.707082, 0.045437, 6.090245], [2.700589, 0.038726, 14.210512], [5.45239, 2.825187, 6.090005], [5.445897, 2.818476, 14.210272], [5.439404, 2.811765, 22.330539], [1.360197, 1.36548, 24.345959], [1.360197, 1.36548, 32.410593], [1.360197, 1.36548, 40.475227], [4.122197, 1.35961, 24.347827], [4.122197, 1.35961, 32.412461], [4.122197, 1.35961, 40.477095], [4.140053, 1.378065, 0.000934], [1.366091, 4.12748, 24.345959], [1.366091, 4.12748, 32.410593], [1.366091, 4.12748, 40.475227], [4.128091, 4.12161, 24.347827], [4.128091, 4.12161, 32.412461], [4.128091, 4.12161, 40.477095], [4.145947, 4.140065, 0.000934], [5.507238, 5.505805, 26.363052], [5.507238, 5.505805, 34.427686], [5.507238, 5.505805, 42.49232], [2.74305, 2.743805, 26.363052], [2.74305, 2.743805, 34.427686], [2.74305, 2.743805, 42.49232], [1.360197, 1.36548, 28.380144], [1.360197, 1.36548, 36.444778], [1.360197, 1.36548, 44.509412], [4.122197, 1.35961, 28.378276], [4.122197, 1.35961, 36.44291], [4.122197, 1.35961, 44.507544], [1.366091, 4.12748, 28.380144], [1.366091, 4.12748, 36.444778], [1.366091, 4.12748, 44.509412], [4.128091, 4.12161, 28.378276], [4.128091, 4.12161, 36.44291], [4.128091, 4.12161, 44.507544], [5.50505, 5.505285, 22.330735], [5.50505, 5.505285, 30.395369], [5.50505, 5.505285, 38.460003], [5.50505, 5.505285, 46.524637], [2.745238, 2.743285, 30.395369], [2.745238, 2.743285, 38.460003], [2.745238, 2.743285, 46.524637], [5.506144, 5.505545, 24.346893], [5.506144, 5.505545, 32.411527], [5.506144, 5.505545, 40.476161], [2.744144, 2.743545, 24.346893], [2.744144, 2.743545, 32.411527], [2.744144, 2.743545, 40.476161], [2.762, 2.762, -0.0], [5.506144, 5.505545, 28.37921], [5.506144, 5.505545, 36.443844], [5.506144, 5.505545, 44.508478], [2.744144, 2.743545, 28.37921], [2.744144, 2.743545, 36.443844], [2.744144, 2.743545, 44.508478], [2.744263, 5.505571, 26.363052], [2.744263, 5.505571, 34.427686], [2.744263, 5.505571, 42.49232], [5.506025, 2.743571, 26.363052], [5.506025, 2.743571, 34.427686], [5.506025, 2.743571, 42.49232], [2.744025, 5.505519, 22.330735], [2.744025, 5.505519, 30.395369], [2.744025, 5.505519, 38.460003], [2.744025, 5.505519, 46.524637], [5.506263, 2.743519, 30.395369], [5.506263, 2.743519, 38.460003], [5.506263, 2.743519, 46.524637]]}, "structure_after_relaxing_A": {"symbols": ["O", "O", "O", "O", "O", "O", "O", "O", "O", "O", "O", "O", "O", "O", "O", "O", "O", "O", "O", "O", "O", "O", "O", "O", "O", "O", "O", "O", "O", "O", "O", "O", "O", "Sn", "Sn", "Sn", "Ti", "Ti", "Ti", "Ti", "Ti", "Sn", "Sn", "Sn", "Ba", "Ba", "Ba", "Ca", "Ca", "Ca", "Ba", "Ba", "Ca", "Ca", "Ca", "O", "O", "O", "O", "O", "O", "O", "O", "O", "O", "O", "O", "O", "O", "O", "O", "O", "O", "O", "O", "O", "O", "O", "O", "O", "O", "O", "O", "O", "O", "O", "O", "O", "O", "O", "O", "O", "O", "O", "Nb", "Nb", "Nb", "Nb", "Nb", "Nb", "Nb", "Nb", "Nb", "Nb", "Nb", "Nb", "Nb", "K", "K", "K", "K", "K", "K", "K", "K", "K", "K", "K", "K", "K"], "cell": [[5.524, 0.0, 0.0], [0.0, 5.524, 0.0], [-0.017856, -0.018455, 48.540795]], "positions": [[1.200814, 1.56241, 48.542909], [1.192855, 1.613413, 7.826429], [1.175991, 1.613668, 15.957851], [3.956399, 1.271975, 8.133208], [3.938223, 1.25692, 16.267446], [1.575891, 4.273657, 48.53959], [1.554615, 4.238603, 8.107327], [1.55217, 4.241275, 16.238808], [4.318159, 3.897165, 8.414105], [4.3138, 3.887812, 16.541831], [0.094776, 0.216622, 2.112645], [0.121932, 0.267412, 10.192495], [0.101275, 0.243342, 18.318659], [2.527388, 2.665915, 2.044582], [2.476312, 2.624901, 10.108288], [2.475442, 2.628383, 18.235079], [1.138271, 1.562198, 4.35057], [1.132253, 1.552435, 12.47434], [1.10204, 1.55954, 20.534514], [4.04928, 1.203601, 4.094392], [4.031107, 1.191113, 12.190789], [4.031403, 1.200679, 20.327632], [1.483667, 4.316372, 4.082733], [1.473414, 4.312754, 12.170013], [1.421035, 4.287282, 20.316292], [4.3861, 3.951956, 3.835058], [4.372268, 3.951432, 11.886461], [4.362502, 3.937416, 20.081779], [5.391916, 5.245472, 6.066042], [5.382589, 5.236455, 14.168306], [3.032381, 2.88286, 6.152848], [3.028209, 2.878966, 14.252513], [2.948485, 2.833469, 22.371339], [0.000685, -0.024833, 0.019112], [5.517507, 5.517289, 8.120267], [5.506928, 5.510784, 16.23712], [2.755507, 2.755289, 8.120267], [2.747586, 2.750372, 16.249473], [5.516832, 5.502876, 4.080941], [5.514261, 5.513933, 12.180401], [5.518199, 5.543817, 20.274336], [2.764287, 2.757724, 4.094207], [2.752261, 2.751933, 12.180401], [2.728205, 2.743629, 20.315852], [2.80039, 5.477394, 2.066595], [2.803932, 5.465141, 10.150289], [2.794731, 5.457041, 18.305623], [0.082641, 2.65109, 2.141615], [0.058624, 2.685391, 10.150529], [0.049269, 2.691469, 18.291205], [2.709377, 0.04466, 6.102825], [2.700589, 0.038726, 14.210512], [5.452989, 2.823995, 6.103329], [5.445897, 2.818476, 14.210272], [5.391931, 2.849544, 22.137232], [1.561874, 1.191357, 24.271457], [1.360197, 1.36548, 32.410593], [1.361513, 1.368472, 40.464771], [4.393912, 1.587622, 24.221985], [4.122197, 1.35961, 32.412461], [4.11518, 1.364211, 40.471521], [3.958563, 1.224853, 0.01911], [1.20761, 3.928242, 24.23351], [1.366091, 4.12748, 32.410593], [1.363159, 4.118108, 40.4696], [3.999669, 4.2946, 24.43545], [4.128091, 4.12161, 32.412461], [4.115184, 4.120723, 40.477608], [4.347613, 3.880156, 0.329088], [5.541859, 5.529883, 26.367349], [5.507238, 5.505805, 34.427686], [5.512899, 5.508609, 42.464013], [2.748752, 2.711683, 26.322802], [2.74305, 2.743805, 34.427686], [2.729488, 2.72978, 42.490368], [1.396702, 1.355906, 28.391988], [1.360197, 1.36548, 36.444778], [1.377895, 1.333884, 44.52616], [4.147876, 1.37131, 28.3722], [4.122197, 1.35961, 36.44291], [4.112585, 1.342137, 44.483767], [1.4048, 4.137909, 28.364224], [1.366091, 4.12748, 36.444778], [1.344707, 4.091091, 44.489157], [4.163806, 4.099623, 28.360558], [4.128091, 4.12161, 36.44291], [4.128506, 4.099817, 44.457989], [5.42735, 5.34307, 22.340178], [5.510208, 5.50193, 30.402385], [5.50505, 5.505285, 38.460003], [5.457645, 5.453217, 46.476917], [2.754161, 2.748427, 30.386357], [2.745238, 2.743285, 38.460003], [2.797617, 2.78138, 46.535186], [5.440674, 5.515703, 24.257326], [5.506144, 5.505545, 32.411527], [5.510469, 5.507026, 40.509071], [2.693506, 2.737128, 24.350181], [2.744144, 2.743545, 32.411527], [2.746983, 2.74396, 40.422051], [2.75357, 2.738923, -0.077382], [5.461317, 5.515319, 28.330898], [5.506144, 5.505545, 36.443844], [5.496229, 5.543312, 44.558899], [2.700026, 2.749117, 28.404436], [2.744144, 2.743545, 36.443844], [2.740234, 2.786472, 44.418539], [2.720685, 5.504538, 26.386641], [2.744263, 5.505571, 34.427686], [2.741645, 5.513463, 42.474846], [5.49081, 2.759262, 26.364285], [5.506025, 2.743571, 34.427686], [5.503121, 2.747978, 42.475221], [2.712826, 5.518478, 22.272849], [2.739088, 5.50703, 30.395994], [2.744025, 5.505519, 38.460003], [2.724076, 5.523991, 46.47406], [5.499908, 2.745673, 30.39476], [5.506263, 2.743519, 38.460003], [5.504662, 2.745536, 46.511554]]}}, "run_times": ["r²SCAN relaxation of a strained layer in the DFT code, 4 runs (20 atoms): 18 to 91 s each on 16 vCPUs (AMD EPYC, Intel Xeon).", "r²SCAN bands and permittivity of a strained layer in the DFT code, 2 runs (20 atoms): 104 to 152 s each on 16 vCPUs (Intel Xeon).", "r²SCAN, HSE06, dielectric-dependent hybrid and spin–orbit levels of a strained layer in the DFT code, 2 runs (20 atoms): 104 to 175 s each on 16 vCPUs (AMD EPYC).", "r²SCAN relaxation of the superlattice (120 atoms): 524 s on 16 vCPUs (Intel Xeon)."]}